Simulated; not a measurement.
{"subject": "Segregation of Ru in place of Ni to the (011) twin boundary of NiSi (MnP type)", "series": ["Guests in place of Ni at the (011) twin boundary of NiSi (MnP type), in which the guest changes", "Ru in place of Ni at the grain boundaries of NiSi (MnP type), in which the boundary changes"], "method": "Plane-wave PAW r²SCAN, at a cutoff of 480 eV, with no spin–orbit coupling, zero-point energy or entropy. The periodic cell has 160 sites and one guest for every 0.66 nm² of the boundary, 8.3 Å from its images. Its size is fixed, and its second boundary, whose atoms are held, is 14.4 Å away. The learned potential PET-MAD proposed forms at the boundary from 36 starts. r²SCAN relaxed 4 of those forms, mostly the likeliest to be lowest. The perfect crystal, in a cell of 96 sites, was searched likewise. Throughout, the perfect crystal included, the guest replaces one Ni atom. It may prefer another sort of site, which isn't compared here. A guest beside a vacancy wasn't tried, and a large one may lie lower there. Relaxations ran to 0.015 eV/Å, looser than the program's default, on 6 k-points with a Gaussian smearing of 0.25 eV. Each energy is a single point on 31 k-points, at a smearing of 0.15 eV, with a search for lower electronic states, extrapolated to no smearing. In those the program solves a few k-points and interpolates to the rest, which isn't its default, and the search's trials take a coarser mesh. The other cells' meshes are about as dense. The other methods are such single points on r²SCAN's lowest structures, scaled to their own volume of NiSi: PBEsol (360 eV, lengths × 0.9978) and RPBE (360 eV, lengths × 1.0162). Neighbours are an element's atoms up to 1.25 times as far as its nearest. A segregation energy is a form's energy less that of the guest's lowest form in the perfect crystal, so a negative one means that the boundary binds it. Whether the guest would dissolve or precipitate isn't tested.", "known_errors": "In our tests on 6 cases in conducting compounds, twice the area moved the lowest segregation energy by 0.03 eV on average (3% of the mean size, and at most 0.05 eV), and the change in the work of separation by 0.02 eV on average (2% of the mean size, and at most 0.03 eV). Harder searches on other potentials found a form over 0.05 eV lower, in the bulk or at the boundary, in 1 of 20 random cases, and on the faces in 1 of 20. The wider cells were of NiAl, RuAl and TiN, the searches were in those, ZrN and TaN, and neither had a silicide or an antisite.", "lab_check": "Too few measurements could be compared to pass or fail our segregation energies in conducting compounds. Against the only one, a loosely measured free energy in NiAl, r²SCAN bound the guest too strongly, by 438% of the measured size.", "clean_boundary": {"method": "r²SCAN", "crystal": "MnP type", "disorientation_deg": 62.13, "energy_J_m2": 0.279, "excess_volume_A": 0.04, "work_of_separation_J_m2": 3.16, "roomiest_hole_radius_A": 1.95, "roomiest_hole_radius_in_the_bulk_A": 1.93, "repeat_in_coincidence_cells": 1, "found_by": "A search of 854 trials on interatomic potentials, ranked by the learned PET-MAD, varied the grains' slide, the boundary's number of atoms and its repeat, at the crystal's composition. r²SCAN relaxed the lowest candidates, and this is the lowest of those that ended soundly, or the simplest that ties with it."}, "in_the_perfect_crystal": [{"form": "in place of Ni", "r²SCAN": {"site_without_the_guest": {"neighbours": "6 Si at a mean 2.34 Å and 4 Ni at a mean 2.67 Å", "Voronoi_volume_A3": 11.5}, "guest_to_neighbours_A": {"Si": [2.31, 2.35, 2.35, 2.4, 2.41, 2.41], "Ni": [2.68, 2.7, 2.75, 2.75, 3.35]}, "guest_Voronoi_volume_A3": 12.0, "largest_move_of_the_host_A": 0.07, "guest_Bader_charge_e": -1.09}}], "at_the_boundary": [{"form": "in place of Ni, 2.7 Å from the plane", "such_places_per_nm2": 12.05, "r²SCAN": {"site_without_the_guest": {"neighbours": "6 Si at a mean 2.33 Å and 5 Ni at a mean 2.80 Å", "Voronoi_volume_A3": 11.6}, "guest_to_neighbours_A": {"Si": [2.28, 2.33, 2.38, 2.4, 2.41, 2.43], "Ni": [2.7, 2.71, 2.78, 2.87, 2.95]}, "guest_Voronoi_volume_A3": 12.1, "largest_move_of_the_host_A": 0.09, "guest_Bader_charge_e": -1.1, "segregation_energy_eV": -0.07}}, {"form": "in place of Ni, on the plane (the roomiest site)", "such_places_per_nm2": 6.02, "r²SCAN": {"site_without_the_guest": {"neighbours": "6 Si at a mean 2.39 Å and 5 Ni at a mean 2.74 Å", "Voronoi_volume_A3": 12.0}, "guest_to_neighbours_A": {"Si": [2.36, 2.36, 2.37, 2.37, 2.51, 2.51], "Ni": [2.67, 2.69, 2.69, 2.91, 2.91]}, "guest_Voronoi_volume_A3": 12.4, "largest_move_of_the_host_A": 0.1, "guest_Bader_charge_e": -0.86, "segregation_energy_eV": -0.04}}, {"form": "in place of Ni, on the plane (the tightest site)", "such_places_per_nm2": 6.02, "r²SCAN": {"site_without_the_guest": {"neighbours": "6 Si at a mean 2.30 Å and 5 Ni at a mean 2.80 Å", "Voronoi_volume_A3": 11.2}, "guest_to_neighbours_A": {"Si": [2.31, 2.31, 2.35, 2.35, 2.41, 2.41], "Ni": [2.61, 2.7, 2.7, 3.0, 3.0]}, "guest_Voronoi_volume_A3": 11.9, "largest_move_of_the_host_A": 0.12, "guest_Bader_charge_e": -1.24, "segregation_energy_eV": 0.01}}, {"form": "in place of Ni, 3.1 Å from the plane", "such_places_per_nm2": 12.05, "r²SCAN": {"site_without_the_guest": {"neighbours": "6 Si at a mean 2.33 Å and 4 Ni at a mean 2.68 Å", "Voronoi_volume_A3": 11.5}, "guest_to_neighbours_A": {"Si": [2.31, 2.33, 2.38, 2.39, 2.39, 2.41], "Ni": [2.67, 2.71, 2.73, 2.79, 3.23]}, "guest_Voronoi_volume_A3": 12.0, "largest_move_of_the_host_A": 0.09, "guest_Bader_charge_e": -1.09, "segregation_energy_eV": 0.02}}], "lowest_form": {"segregation_energy_eV": {"r²SCAN": -0.07, "PBEsol": -0.08, "RPBE": -0.06}, "agreement": "The methods agree on the sign. In r²SCAN, PBEsol and RPBE the boundary binds the guest. They span 0.02 eV, or 25% of the largest."}, "cohesion": {"method": "The cell is parted at the weakest cut that was found for the clean boundary (others may be as weak) by 13 Å of vacuum, with a dipole correction, and relaxed. The change in the work of separation is the guest's energy on the faces less that in its lowest form at the boundary (Rice and Wang's measure), so a positive one strengthens it and a negative one embrittles it. This is ideal brittle parting, with no plasticity, and it matters only as far as the guest gathers there. r²SCAN relaxed 3 of the potential's forms on the faces.", "lab_check": "Too few measurements could be compared to pass or fail our changes to cohesion in conducting compounds. r²SCAN had the right sign for 0 of 2 guests that mechanical tests find to strengthen NiAl's boundaries, or for 2 of 2 with the guest left where the cut finds it. No other compound was checked.", "with_the_guest_in_its_lowest_form_on_or_just_under_either_face": {"form": "in place of Ni, 0.6 Å beneath the outermost plane of a face that ends in Si, though open to the vacuum", "r²SCAN": {"site_without_the_guest": {"neighbours": "5 Si at a mean 2.28 Å and 4 Ni at a mean 2.76 Å"}, "guest_to_neighbours_A": {"Si": [2.28, 2.29, 2.35, 2.39, 2.43], "Ni": [2.67, 2.73, 2.74]}, "largest_move_of_the_host_A": 0.15, "guest_Bader_charge_e": -1.07, "change_in_work_function_eV": -0.06, "segregation_energy_eV": 0.06}, "change_in_work_of_separation_eV_per_guest": {"r²SCAN": 0.13, "PBEsol": 0.14, "RPBE": 0.19}, "at_this_coverage": {"r²SCAN": {"J_m2": 0.03, "percent_of_the_clean_work": 1.0}}, "agreement": "The methods agree on the sign. In r²SCAN, PBEsol and RPBE it raises the work of separation of the boundary. They span 0.06 eV, or 32% of the largest."}, "with_the_guest_left_where_that_cut_finds_it": "the same form"}, "structure": {"about": "The lowest form at the boundary, relaxed in r²SCAN, in Å, from the guest outwards. The boundary is normal to z.", "cell": [[5.111, 6.496, 0.0], [-5.111, 6.496, 0.0], [0.0, 0.0, 28.746]], "atoms": "Ru 0.00 0.00 0.00; Si 1.69 -1.38 0.66; Si 1.06 1.97 0.65; Si -1.68 0.18 1.67; Si 0.95 0.21 -2.19; Si -0.87 1.87 -1.25; Si -1.58 -1.38 -1.24; Ni -2.60 0.55 -0.48; Ni 2.61 0.54 -0.45; Ni 0.09 -2.74 -0.48; Ni 0.04 -1.14 2.64; Ni 0.04 1.45 2.57; Ni 0.01 -1.74 -3.01; Si -0.81 -3.04 1.65; Si -3.52 -1.33 0.65; Ni 0.09 3.81 -0.48; Si 3.51 0.19 1.67; Si -0.83 3.46 1.65; Ni 0.09 2.11 -3.34; Si 1.73 0.20 3.55; Si 3.54 -1.38 -1.26; Ni -2.43 3.22 -0.11; Ni -2.52 -1.79 2.61; Ni -2.44 -3.23 -0.07; Si 1.70 -3.03 -2.20; Ni 2.62 -1.78 2.63; Ni -2.46 1.52 -3.00; Si -0.86 0.15 -4.10; Ni -2.51 2.12 2.62; Ni 2.61 2.12 2.60; Ni 2.63 1.51 -3.00; Ni -2.54 -1.14 -3.32; Ni 2.56 -1.14 -3.33; Si 1.70 3.46 -2.18; Si -4.16 0.22 -2.20; Si 1.03 -4.58 0.64; Si 0.92 -3.05 3.56; Si -0.89 -4.63 -1.25; Si -3.39 0.19 3.56; Si -1.51 -1.35 4.56; Si 0.92 3.41 3.54; Si -0.94 1.89 4.54; Ni 5.09 0.00 -0.10; Ni 0.11 -0.02 5.29; Si 0.97 -1.47 -5.08; Si -1.60 -3.09 -4.11; Ni 0.09 -4.39 -3.33; Si -1.59 3.41 -4.11; Ni 0.02 4.76 -3.00; Si 1.69 1.78 -5.08; Ni 0.05 -5.02 2.61; Si 4.25 0.16 -4.11; Si 3.59 -1.34 4.59; Ni 0.04 5.36 2.65; Ni 0.09 0.42 -6.19; Ni -2.46 0.53 5.68; Ni 2.64 0.54 5.68; Ni 0.01 -2.72 5.69; Ni -2.47 -0.17 -5.85; Si -3.42 1.78 -5.07; Ni 2.65 -0.17 -5.85; Si -0.93 -4.59 4.57; Ni 0.01 3.08 -5.85; Ni 2.54 3.23 5.29; Ni -2.56 3.23 5.28; Ni 0.01 -3.41 -5.85; Si 0.98 1.85 6.44; Ni 0.01 3.77 5.66; Si 1.67 -1.40 6.45; Si 0.97 5.02 -5.07; Si -0.86 -1.53 -6.99; Ni -2.54 -2.83 -6.19; Ni 2.57 -2.83 -6.19; Ni -5.00 -0.02 5.30; Si -1.60 1.71 -6.99; Si -3.44 -1.40 6.44; Si -0.86 0.20 7.39; Si 0.99 -4.65 6.45; Si 3.52 1.71 -6.99; Si 1.67 0.06 -7.93; Si -1.60 -3.04 7.39; Si -1.60 3.45 7.39; Ni 0.09 -1.74 8.19; Si 4.25 0.21 7.40; Si 0.98 -3.19 -7.93; Si -0.86 4.96 -6.99; Si -3.44 0.06 -7.93; Si 0.98 3.31 -7.93; Ni 0.09 -6.08 -6.19; Ni -2.54 1.50 8.19; Ni 2.57 1.50 8.19; Ni 0.01 2.09 8.52; Ni 0.01 1.38 -8.70; Ni -2.47 -1.16 8.52; Ni 2.65 -1.16 8.53; Ni 0.11 -1.32 -9.09; Ni -2.47 -1.87 -8.71; Ni 2.64 -1.87 -8.71; Si 0.96 0.14 9.30; Ni 0.08 4.75 8.19; Ni 0.01 -4.40 8.53; Ni 2.55 1.93 -9.09; Ni -2.57 1.93 -9.09; Si -1.52 0.01 -9.82; Si 1.69 -3.11 9.30; Si 1.69 3.39 9.30; Ni 0.01 -5.12 -8.71; Si -4.15 0.15 9.30; Si -0.94 -3.24 -9.82; Si -0.94 3.25 -9.82; Si -0.87 -1.48 10.27; Si 3.59 0.01 -9.82; Ni 0.11 5.18 -9.09; Si -1.59 1.77 10.27; Si 3.52 1.77 10.27; Si 0.93 1.72 -10.83; Si 1.73 -1.52 -10.83; Ni -2.55 -0.18 11.05; Ni 2.57 -0.18 11.04; Ni 0.01 0.40 11.38; Si -3.38 -1.52 -10.83; Si -0.87 5.01 10.27; Ni 0.09 3.07 11.04; Ni 0.09 -3.43 11.04; Ni 0.05 -0.20 -11.78; Si 0.93 -4.77 -10.83; Ni -2.47 -2.84 11.38; Ni 2.64 -2.84 11.38; Ni -2.51 0.45 -11.78; Ni 2.61 0.45 -11.78; Ni 0.05 -2.80 -11.78; Si 0.96 -1.54 12.18; Ni 0.05 3.70 -11.78; Si 1.70 1.70 12.18; Ni -2.51 3.05 -11.78; Ni 2.61 3.05 -11.78; Si -3.42 1.70 12.18; Si -0.83 1.72 -12.73; Ni 0.01 -6.09 11.38; Si -1.63 -1.52 -12.73; Si 0.96 4.95 12.18; Si -1.57 0.06 13.13; Si 3.48 -1.52 -12.73; Ni 0.05 6.30 -11.78; Si -0.88 -3.19 13.13; Si -0.88 3.31 13.13; Si 3.54 0.06 13.13; Si -0.83 -4.77 -12.73; Si 1.62 0.01 -13.74; Ni 0.09 1.38 13.90; Si 1.04 -3.24 -13.74; Si 1.04 3.25 -13.74; Si -3.49 0.01 -13.74; Ni -2.54 -1.87 13.90; Ni 2.57 -1.87 13.90; Ni -0.01 -1.32 14.28; Ni -2.45 1.93 14.28; Ni 2.66 1.93 14.28; Ni 0.09 -5.12 13.90; Ni -0.01 5.17 14.28"}, "run_times": ["relaxations with the learned potential PET-MAD, which propose the guest's sites, 3 runs (96 to 160 atoms): 137 to 251 s each on 16 vCPUs (AMD EPYC, Intel Xeon).", "r²SCAN relaxation, 8 runs (96 to 160 atoms): 98 to 607 s each on 8 vCPUs (AMD EPYC, Intel Xeon).", "r²SCAN single point, with a search for lower electronic states, in the DFT code, 2 runs (96 atoms): 336 to 455 s each on 8 vCPUs (AMD EPYC).", "PBEsol stresses of the perfect crystal, for its lattice, in the DFT code (8 atoms): 54 s on 16 vCPUs (AMD EPYC).", "PBEsol single point, with a search for lower electronic states, in the DFT code, 2 runs (96 atoms): 165 to 250 s each on 8 vCPUs (AMD EPYC).", "RPBE stresses of the perfect crystal, for its lattice, in the DFT code (8 atoms): 49 s on 16 vCPUs (AMD EPYC).", "RPBE single point, with a search for lower electronic states, in the DFT code, 2 runs (96 atoms): 156 to 266 s each on 8 vCPUs (AMD EPYC).", "r²SCAN single point, with a search for lower electronic states, in the DFT code, 2 runs (160 atoms): 39 to 70 s each on one H200.", "r²SCAN single point, with a search for lower electronic states, in the DFT code, 4 runs (160 atoms): 741 to 1,218 s each on 16 vCPUs (AMD EPYC, Intel Xeon).", "PBEsol single point, with a search for lower electronic states, in the DFT code (160 atoms): 293 s on 16 vCPUs (AMD EPYC).", "PBEsol single point, with a search for lower electronic states, in the DFT code, 2 runs (160 atoms): 21 to 27 s each on one H200.", "RPBE single point, with a search for lower electronic states, in the DFT code (160 atoms): 505 s on 16 vCPUs (AMD EPYC 9755).", "RPBE single point, with a search for lower electronic states, in the DFT code, 2 runs (160 atoms): 23 to 34 s each on one H200.", "r²SCAN relaxation (160 atoms): 13 s on one H200.", "r²SCAN relaxation, 4 runs (160 atoms): 269 to 379 s each on 16 vCPUs (AMD EPYC, AMD EPYC 9755, Intel Xeon).", "r²SCAN single point, with a search for lower electronic states, in the DFT code, 2 runs (160 atoms): 81 to 98 s each on one H100.", "PBEsol single point, with a search for lower electronic states, in the DFT code (160 atoms): 36 s on one H100.", "RPBE single point, with a search for lower electronic states, in the DFT code (160 atoms): 30 s on one H100."]}